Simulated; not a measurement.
{"formula": "YbAlAsO", "space_group": "Pmc2_1", "property": "relaxed structure and formation energy", "method": {"name": "r²SCAN", "program": "our DFT code", "known_error": "On compounds other than oxides and halides in our tests, it missed measured formation enthalpies by 0.06 eV per atom and volumes by 1.6% on average. Its competing phases and elements may have used any of our builds. Put on one zero, their energies agreed within 0.13 meV per atom in nine of ten, but about one magnetic run in fifty ended in another state."}, "notes": ["A learned potential took the relaxation's first steps, and DFT finished it. No distortion of lower symmetry was looked for, except any that an order of spins or orbitals brings, so the crystal may be unstable against one.", "The hull is built from a list of measured and predicted phases of these elements, in the same method. Most of those were relaxed by a learned potential and then loosely by DFT, which in a few left the potential's cell as it was.", "The formation energy is relative to fcc Yb, fcc Al, black As (not its usual form) and O₂ molecules.", "Our list of phases has no other structure of this formula, so none was compared.", "r²SCAN binds trivalent Yb too weakly, by about 0.6 eV for each Yb atom beyond its usual error, and divalent YbCl₂ by 0.4, in our tests against measurement.", "With spin–orbit coupling a gap in r²SCAN is usually too narrow, so it needn't be nearer the real one than the gap without."], "caution": "Some of these results are doubtful; see the notes after them.", "values": {"formation_energy_eV_per_atom": -1.97, "energy_above_hull_meV_per_atom": 157, "cohesive_energy_eV_per_atom": 4.8, "band_gap_eV": 0.16, "gap_is_direct": false, "least_direct_gap_eV": 0.19, "density_g_per_cm3": 6.13, "volume_Å3_per_atom": 19.7, "magnetic_order": "none", "formation_energy_with_spin_orbit_eV_per_atom": -1.956, "band_gap_with_spin_orbit_eV": 0.0, "states_at_fermi_level_with_spin_orbit_per_eV_per_atom": null, "dimensions_of_bonding": 3, "is_polar": true, "nearest_neighbours_Å": {"Al–O": 1.82, "Yb–O": 2.37, "Al–As": 2.44}, "neighbours": {"Yb": "2 O at 2.37 Å (122° apart) and 3 As (1 at 2.85, 1 at 2.88 and 1 at 2.93 Å) [YbO₂As₃ trigonal bipyramid; 1 more As at 3.73 Å]", "Al": "2 O at 1.82 and 1.86 Å (124° apart) and 2 As at 2.44 Å [AlO₂As₂ tetrahedron, angles 103 to 124°]", "As": "2 Al at 2.44 Å (116° apart) and 3 Yb (1 at 2.85, 1 at 2.88 and 1 at 2.93 Å)", "O": "2 Al at 1.82 and 1.86 Å (123° apart) and 2 Yb at 2.37 Å"}, "shortest_distances_of_other_pairs_Å": {"Yb–Al": 3.22, "Al–Al": 3.24}, "lowest_mixture_of_other_formulas": [{"formula": "Al2O3", "space_group": "R-3c", "share_of_atoms": 0.417, "formation_energy_eV_per_atom": -3.308, "structure_is_from": "the Materials Project"}, {"formula": "Yb5Al2As6", "space_group": "Pbam", "share_of_atoms": 0.361, "formation_energy_eV_per_atom": -1.26, "structure_is_by_analogy": true}, {"formula": "Yb4As3", "space_group": "I-43d", "share_of_atoms": 0.194, "formation_energy_eV_per_atom": -1.509, "structure_is_from": "the Materials Project"}, {"formula": "Al", "share_of_atoms": 0.028}], "energy_above_that_mixture_meV_per_atom": 157}, "structure": {"cell": {"a": 4.132, "b": 6.661, "c": 5.725}, "sites": [["Yb", "2a", 0, 0.2204, 0], ["Al", "2b", 0.5, 0.3867, 0.3863], ["As", "2a", 0, 0.2191, 0.5023], ["O", "2b", 0.5, 0.3853, 0.0619]], "relaxed_in": "r²SCAN", "before_relaxation": {"source": "a calculated one from the Open Quantum Materials Database", "space_group": "Pmc2_1", "cell": {"a": 4.052, "b": 6.693, "c": 5.791}, "sites": [["Yb", "2a", 0, 0.2252, 0], ["Al", "2b", 0.5, 0.3886, 0.3842], ["As", "2a", 0, 0.2157, 0.5018], ["O", "2b", 0.5, 0.3827, 0.06]]}}, "notes_on_the_results": {"notes": ["The values with spin–orbit coupling rest on a further run, with no atom moved. All the others leave it out. In our tests on six compounds, our DFT code and VASP differed by 0.01 eV per atom on average in the coupling's effect on the formation energy. The states vary steeply with energy near the Fermi level, so their average can be far from the density at that level itself.", "With a gap as narrow as this crystal's, r²SCAN can put the wrong valley lowest, as it does in Ge.", "Through its 3 As and 2 O, Yb shares edges with 2 Yb and 2 Al, and corners with 4 Yb (Yb–O/As–Yb 122 to 180°) and 6 Al. Through its 2 As and 2 O, Al shares edges with 2 Yb, and corners with 6 Yb and 4 Al (Al–O/As–Al 116 to 123°).", "No moments survive from a start with parallel spins.", "The band gap is indirect, from a point near k = (0.5, 0.07, 0) to Γ. The least direct gap lies at a point near k = (0.33, 0, 0). r²SCAN puts ytterbium's filled 4f states too high, so the real gap may be much wider than r²SCAN's. Here k is in the reciprocal axes of the conventional cell.", "With spin–orbit coupling any gap is at most 0.01 eV."]}, "run_times": {"relaxation_and_ground_state": ["The learned potential PET-MAD, first guess at the structure, which DFT may not use (8 atoms): 10 s on 4 vCPUs (AMD EPYC).", "Our DFT code, r²SCAN single point, 6 runs (8 atoms): from 11 s (72 k-points) to 25 s (288 k-points) on 4 vCPUs (Intel Xeon), summing to 1.8 min.", "Our DFT code, r²SCAN relaxation (8 atoms, 224 k-points, 7 steps): 24 s on 16 vCPUs (Intel Xeon).", "Our DFT code, r²SCAN single point with band energies, 2 runs (8 atoms, 144 k-points): 17 s (bands at 16 k-points) and 42 s (bands at 162 k-points) on 4 vCPUs (Intel Xeon).", "Our DFT code, r²SCAN+SOC single point with band energies (8 atoms, 72 k-points, bands at 15 k-points): 26 s on 16 vCPUs (Intel Xeon).", "Our DFT code, r²SCAN+SOC single point with density of states (8 atoms, 128 k-points, 1,024-point k-mesh for the density of states): 2.9 min on 16 vCPUs (Intel Xeon).", "Together these used 71 vCPU-minutes."]}}